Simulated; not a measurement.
{"formula": "La2Mn2O7", "space_group": "Fd-3m", "property": "refractive index and optical absorption", "method": {"name": "r²SCAN+U by independent particles, moved to HSE06's gap, without excitons, local fields, phonons or spin–orbit coupling", "program": "dft", "known_error": "We have no test on magnets, and in our tests on 54 other crystals with direct gaps over 1.2 eV, it missed the refractive index measured below the gap by 3% on average."}, "notes": ["In a magnet one shift for all transitions is crude, and those within an ion's own shell, which colour many such crystals, are missing. r²SCAN+U misplaces the f levels of La, so the transitions from or to them are unreliable.", "The onsets share the error of HSE06's gap. In our tests on 44 magnetic insulators of 3d metals, HSE06 missed the measured gap, mostly an edge of absorption, by 0.7 eV on average, and was usually too wide.", "The remaining notes are on the crystal's structure and ground state.", "In our tests on oxides, the gap in r²SCAN with a U missed measured ones by 0.5 eV on average, and was about as often too wide as too narrow.", "r²SCAN+U can choose the wrong magnetic order, or give one to a crystal that really has none."], "caution": "Some of these results are doubtful; see the notes after them.", "structure": {"origin_choice": 2, "cell": {"a": 10.285}, "sites": [["La", "16c", 0, 0, 0], ["Mn", "16d", 0.5, 0.5, 0.5], ["O", "8a", 0.125, 0.125, 0.125], ["O", "48f", 0.4286, 0.125, 0.125]], "relaxed_in": "r²SCAN+U (U = 1.7 eV on Mn)", "starting_structure": "a guess, made by putting other elements into another crystal's structure, and relaxing or resizing it with learned potentials"}, "values": {"refractive_index_at_long_wavelengths": 2.51, "electronic_permittivity": 6.32, "refractive_index_at_589_nm": 2.88, "abbe_number": null, "onset_of_direct_absorption_at_1_per_μm_eV": 2.14, "onset_above_band_gap_eV": 0.09, "onset_of_direct_absorption_at_10_per_μm_eV": 2.59, "direct_absorption_at_589_nm_per_μm": 0.78, "efficiency_of_an_ideal_solar_cell_0.5_μm_thick_by_direct_absorption_percent": 18.8}, "ground_state": {"method": "r²SCAN+U", "program": "dft", "energy_above_hull_meV_per_atom": 80, "magnetic_order": "ferromagnetic"}, "notes_on_the_results": {"notes": ["Every transition is moved up by 0.79 eV, which makes the least direct gap 2.04 eV, as in HSE06. That is also its band gap.", "The transition across r²SCAN+U's least direct gap, at Γ, is weak: its Kane energy 2|p|²/m is 0.16 eV, as a mean over polarisations. Several states lie at each end, and the Kane energy is summed over those at one end. The first transition at that point whose mean Kane energy is 1 eV or more lies 0.55 eV higher.", "Up to 9 eV, the mean ε₂, smoothed by 0.1 eV, has peaks of 5.9 at 2.9 eV, 7.7 at 5.0 eV and 4.2 at 7.6 eV.", "Light of 589 nm lies above the direct gap, so the index there is the real part of a complex one, which we haven't tested and which can change fast with the wavelength. The index rises by 0.5742 from 656 to 486 nm, for an Abbe number of 3.3, which doesn't count, since the crystal absorbs at or near those wavelengths.", "Sunlight (AM1.5G) offers 13.7 mA/cm² above the band gap of 2.04 eV, of which a film 500 nm thick on a mirror, with no reflection at its front, absorbs 11.7. With only the radiative loss of a perfect absorber with that gap, a film's efficiency would be 18.8%.", "The remaining notes are on the crystal's structure and ground state.", "Another structure of this formula, one from our own calculations in space group Cmc2_1, lies 63 meV per atom below the crystal.", "The gap depends on the magnetic order: on the k-points of the final runs in r²SCAN+U, an order with opposed spins at +7.8 meV per Mn has a gap about 0.3 eV wider than the given order's."]}, "run_times": {"this_property": ["HSE06 single point with band energies (22 atoms, 3×3×3 k-mesh, bands at 4 k-points, spin-polarised): 44 s on 16 vCPUs (AMD EPYC).", "r²SCAN+U single point with independent-particle optics (22 atoms, 6×6×6 k-mesh, 229 bands, k·p interpolation between the k-points, spin-polarised): 40 s on 16 vCPUs (AMD EPYC).", "r²SCAN+U single point with independent-particle optics (22 atoms, 6×6×6 k-mesh, 1 k-point for the optics, 96 empty bands, spin-polarised): 28 s on 16 vCPUs (AMD EPYC).", "Together these used 30 vCPU-minutes."]}}